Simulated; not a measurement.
{"formula": "Mg2Ag5Au5", "space_group": "C2/m", "property": "Bader charges", "method": {"name": "r²SCAN, with Bader's analysis of the density", "program": "our DFT code", "known_error": "In our tests on over 100 crystals, our DFT code's and VASP's mean charges of an element differed by 0.01 e in the median, and by about 0.3 e at most, in perchlorates, where our DFT code's match a calculation with all the electrons."}, "notes": ["Sites are numbered by element in the order of the structure's list, and are given only where an element's atoms differ by 0.05 e or more.", "A Bader charge is not an oxidation state: in a salt it's usually smaller, and in an alloy it also counts how the atoms share the space.", "Our own script averages the atoms' charges, and gives any maximum of the density on a bond between two like atoms of a non-metal or metalloid to those atoms.", "Electrons between the atoms, as in an electride, count as an atom's unless the density has a maximum there.", "The values leave out spin–orbit coupling."], "values": {"mean_charges_e": {"Mg": 1.61, "Ag": -0.09, "Au": -0.56}, "charges_of_unlike_sites_e": {"Ag1": -0.14, "Ag2": -0.02, "Ag3": -0.14}, "mean_basin_volumes_Å3": {"Mg": 5.8, "Ag": 18.0, "Au": 21.3}}, "structure": {"cell": {"a": 12.164, "b": 4.156, "c": 9.18, "beta": 116.12}, "sites": [["Mg", "4i", 0.4156, 0, 0.7536], ["Ag", "2a", 0, 0, 0], ["Ag", "4i", 0.0843, 0, 0.7499], ["Ag", "4i", 0.1644, 0, 0.4987], ["Au", "2d", 0, 0.5, 0.5], ["Au", "4i", 0.2443, 0, 0.252], ["Au", "4i", 0.3379, 0, 0.0055]], "relaxed_in": "r²SCAN", "starting_structure": "a calculated one from the Alexandria database"}, "ground_state": {"method": "r²SCAN", "program": "our DFT code", "energy_above_hull_meV_per_atom": 40, "magnetic_order": "none"}, "run_times": {"this_property": ["Our DFT code, r²SCAN single point with Bader charges (12 atoms, 480 k-points): 24 s on 16 vCPUs (AMD EPYC)."]}}